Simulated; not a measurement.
{"formula": "Ti4IrZn3", "space_group": "P4/mmm", "property": "plasma frequency and Fermi velocity", "method": {"name": "r²SCAN", "program": "The DFT code and BoltzTraP2 26.3.1", "known_error": "In our tests on 28 metals, its plasma frequencies missed the measured ones by 13% in the median and were mostly too high, most of all in the magnets Fe and FeSn, at 1.7 and 2.6 times the measured."}, "notes": ["BoltzTraP2 interpolated the bands from 544 irreducible k-points. The sums over the Fermi surface are at 300 K, without spin–orbit coupling. The plasma frequency is Drude's, unscreened. All electrons are taken to have one mean free path λ, which isn't calculated. Correlations that make electrons heavier are left out.", "These are the figures of the magnetic order that is given, and can change much with that order."], "caution": "The crystal's structure or ground state is in some doubt; see the notes after the results.", "structure": {"cell": {"a": 4.381, "c": 6.313}, "sites": [["Ti", "4i", 0, 0.5, 0.2474], ["Ir", "1a", 0, 0, 0], ["Zn", "1b", 0, 0, 0.5], ["Zn", "1c", 0.5, 0.5, 0], ["Zn", "1d", 0.5, 0.5, 0.5]], "relaxed_in": "r²SCAN", "starting_structure": "a calculated one from the Alexandria database"}, "values": {"plasma_frequency_eV": 2.35, "rms_fermi_velocity_1e5_m_per_s": 2.34, "resistivity_times_mean_free_path_1e-16_ohm_m2": 22.0, "lowest_plasma_frequency_eV": 1.52, "highest_plasma_frequency_eV": 2.67, "resistivity_times_mean_free_path_along_best_axis_1e-16_ohm_m2": 16.9, "resistivity_times_mean_free_path_along_worst_axis_1e-16_ohm_m2": 55.5}, "ground_state": {"method": "r²SCAN", "program": "dft", "energy_above_hull_meV_per_atom": 60, "magnetic_order": "antiferromagnetic", "kind_of_order_is_decided_in_this_method": false}, "notes_on_the_results": {"notes": ["The plasma frequency is 2.67 eV in the ab plane and 1.52 along c, with a root mean square of 2.35. On their own k-mesh, these sums have 0.59 states per eV and atom at the Fermi level.", "The resistivity times λ is 16.9 × 10⁻¹⁶ Ω m² in the ab plane and 55.5 along c, with a harmonic mean of 22.0.", "The remaining notes are on the crystal's structure and ground state.", "The magnetic order is undecided, since the lowest states are too close to rank with confidence. Only some starts reach its moments, and DFT often gives such a metal moments that the real one lacks, so this one's may not be real."]}, "run_times": {"this_property": ["r²SCAN single point with band energies, 7 runs (16 atoms, 384 k-points, spin-polarised): from 28 s (bands at 45 k-points) to 75 s (bands at 320 k-points) on 16 vCPUs (AMD EPYC), summing to 6.2 min.", "BoltzTraP2, band interpolation and Boltzmann transport, 4 runs (16 atoms, 24 bands): from 7 s (45 irreducible k-points) to 11 s (544 irreducible k-points) on 4 vCPUs (AMD EPYC), summing to 33 s.", "Together these used 1.7 vCPU-hours."]}}